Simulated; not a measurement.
{"formula": "Sm2ThS5", "space_group": "Pnma", "property": "lattice thermal conductivity", "of": {"temperature_K": 600}, "method": {"name": "the phonons' Boltzmann equation with three-phonon, four-phonon and isotope scattering, and wave-like tunnelling between branches, on forces from r²SCAN", "program": "Our DFT code, phono3py 4.13 and FourPhonon 1.3, with our own scripts for the force constants", "known_error": "In our test of r²SCAN near 300 K on 7 crystals with such strongly damped phonons, it was typically a factor of 1.4 from the measured value, and mostly too low."}, "notes": ["The crystal is taken as perfectly ordered, and any mixing of its elements on one kind of site, as in a solid solution, would usually lower the conductivity, and greatly if their masses differ widely.", "The conductivity is a mean over directions, for the perfect lattice as it is at 0 K, whether or not that survives to this temperature.", "The force constants were fitted to the forces in 46 randomly displaced supercells, with Born charges found by perturbation theory in our DFT code with r²SCAN.", "The strongest bonds set the cubic forces' share, which says little of a loosely held atom.", "The carriers' medians are weighted by the heat that each mode carries, and that of the free path needn't be the product of the other two. These medians follow whichever modes still carry the heat, so more scattering can raise them.", "Branches are counted from the lowest at each wavevector.", "The phonons' mesh has 245 wavevectors, and a listed mode's share of the heat is that of all its equivalent wavevectors together. The modes nearest Γ also stand for the longer waves that the mesh misses, so their shares, and those of the lowest frequencies, depend on the mesh.", "Tunnelling between branches is in the conductivity, and is left out of the shares of the heat and of the medians.", "The 4f levels of Sm, which scatter phonons and hold heat in a real crystal, are left out.", "Wavevectors q are in the reciprocal axes of the conventional cell.", "The vibrations are calculated without spin–orbit coupling, which can shift them with such heavy atoms.", "Our tests of these vibrations against measurement had no crystal with a partly filled 4f shell in the core.", "The remaining notes are on the crystal's structure and ground state.", "Sm is calculated as trivalent, with its 4f electrons held in the core, so their moment and levels are left out. Its PAW file is pslibrary's, regenerated with an added f projector that was set by agreement with VASP.", "Sm's empty 4f level may really lie below the conduction band, and narrow the gap.", "The gap in r²SCAN is typically 20 to 30% too narrow, by our tests.", "The ground state's values with spin–orbit coupling are our DFT code's without it, plus the changes that VASP finds in r²SCAN, since our DFT code can't add it with our PAW files that hold 4f electrons in the core."], "caution": "Some of these results are doubtful; see the notes after them.", "structure": {"cell": {"a": 12.027, "b": 8.163, "c": 7.53}, "sites": [["Sm", "8d", 0.1791, 0.0013, 0.0139], ["Th", "4c", 0.4911, 0.25, 0.0777], ["S", "4c", 0.2179, 0.25, 0.2958], ["S", "4c", 0.3145, 0.25, 0.8246], ["S", "4c", 0.4993, 0.25, 0.4613], ["S", "8d", 0.1034, 0.0435, 0.6603]], "relaxed_in": "r²SCAN", "starting_structure": "a calculated one from the Materials Project"}, "values": {"conductivity_W_per_m_K": 1.1, "conductivity_by_axis_W_per_m_K": {"a": 0.99, "b": 1.2, "c": 1.1}, "isotopically_pure_conductivity_W_per_m_K": 1.1, "conductivity_in_100_nm_grains_W_per_m_K": 0.93, "conductivity_by_axis_within_one_100_nm_grain_W_per_m_K": {"a": 0.82, "b": 1.0, "c": 0.95}, "frequency_below_which_heat_is_carried_in_100_nm_grains_cm-1": {"50%": 39, "90%": 121}, "percent_of_heat_by_the_lowest_three_branches_in_100_nm_grains": 67, "lattice_thermal_diffusivity_mm2_per_s": 0.63, "isochoric_heat_capacity_MJ_per_m3_K": 1.76, "heat_carriers": {"median_free_path_nm": 17, "median_speed_km_per_s": 2.3, "median_lifetime_ps": 6.5, "percent_of_heat_capacity_that_carries_half_the_heat": 0.43}, "frequency_below_which_heat_is_carried_cm-1": {"50%": 36, "90%": 105}, "percent_of_heat_by_frequency_cm-1": {"0 to 20": 15, "20 to 40": 45, "40 to 60": 20, "60 to 80": 5, "80 to 100": 5, "100 to 120": 3, "120 to 140": 2, "140 to 160": 0, "160 to 180": 0, "180 to 200": 1, "over 200": 5}, "percent_of_heat_by_branch": {"1": 24, "2": 26, "3": 24, "4": 3, "5": 3, "6": 1, "7 to 96": 20}, "modes_that_carry_the_most_heat": [{"branch": 3, "at": "q = (0, 1/7, 0)", "equivalent_wavevectors": 2, "frequency_cm-1": 28, "speed_km_per_s": 4.8, "lifetime_ps": 20, "percent_of_heat": 4.8}, {"branch": 3, "at": "q = (1/5, 0, 0)", "equivalent_wavevectors": 2, "frequency_cm-1": 23, "speed_km_per_s": 4.0, "lifetime_ps": 22, "percent_of_heat": 3.6}, {"branch": 2, "at": "q = (1/5, 1/7, 1/7)", "equivalent_wavevectors": 8, "frequency_cm-1": 27, "speed_km_per_s": 2.5, "lifetime_ps": 16, "percent_of_heat": 3.2}, {"branch": 1, "at": "q = (1/5, 1/7, 0)", "equivalent_wavevectors": 4, "frequency_cm-1": 19, "speed_km_per_s": 2.3, "lifetime_ps": 29, "percent_of_heat": 2.8}, {"branch": 2, "at": "q = (0, 1/7, 1/7)", "equivalent_wavevectors": 4, "frequency_cm-1": 23, "speed_km_per_s": 2.6, "lifetime_ps": 22, "percent_of_heat": 2.8}, {"branch": 3, "at": "q = (1/5, 0, 1/7)", "equivalent_wavevectors": 4, "frequency_cm-1": 37, "speed_km_per_s": 4.0, "lifetime_ps": 9.1, "percent_of_heat": 2.8}, {"branch": 3, "at": "q = (0, 0, 1/7)", "equivalent_wavevectors": 2, "frequency_cm-1": 28, "speed_km_per_s": 4.4, "lifetime_ps": 12, "percent_of_heat": 2.8}, {"branch": 3, "at": "q = (1/5, 1/7, 0)", "equivalent_wavevectors": 4, "frequency_cm-1": 36, "speed_km_per_s": 4.4, "lifetime_ps": 8.0, "percent_of_heat": 2.7}], "heat_capacity_weighted_anharmonic_linewidth_percent_of_frequency": 6.1, "cubic_forces_at_classical_thermal_displacements_percent_of_harmonic": 22, "four_phonon_percent_of_heat_carrying_phonons_scattering": 9, "tunnelling_percent_of_conductivity": 29}, "ground_state": {"method": "r²SCAN", "program": "our DFT code", "energy_above_hull_meV_per_atom": 9, "magnetic_order_without_4f_moments": "none"}, "notes_on_the_results": {"notes": ["The conductivity would be 7% higher without four-phonon scattering, and unchanged in the relaxation-time approximation.", "Our own correction for the longest sound waves, which phono3py's mesh samples poorly, gives 12% of the conductivity.", "The grains' walls are taken to scatter every phonon. The conductivity in grains includes 0.32 W/(m K) of tunnelling, which was calculated again with the walls' scattering added to the modes' widths. The values by axis within one grain include tunnelling.", "Tunnelling isn't calculated again for the mean values without four-phonon scattering and with one isotope of each element, but is held at 0.32 W/(m K).", "By the fitted force constants, the lowest optical mode at Γ is 54 cm⁻¹, moving the atoms mostly along b, with 74% of its kinetic energy on Sm, 14% on S and 12% on Th; and the lowest mode of the waves that double the cell, at q = (1/2, 0, 0), is 33 cm⁻¹, moving the atoms mostly along b, with 50% of its kinetic energy on Sm, 30% on Th and 19% on S. Under 40 cm⁻¹ the fit can be off by tens of cm⁻¹, and can hide a weak instability. A mode can be low because its atoms are heavy, so these shares needn't show which atom is held most loosely.", "At 600 K its phonons are strongly damped. Heat then also shifts their frequencies, which is left out, and can change the value by a third or more.", "A separate calculation of its harmonic spectrum, by frozen waves, found no imaginary mode at its own wavevectors."]}, "run_times": {"this_property": ["Drawing of randomly displaced supercells: 2 s on 4 vCPUs (AMD EPYC).", "Our DFT code, r²SCAN single point, 50 runs: from 24 s (96 atoms, 4 k-points) to 3.2 min (160 atoms, 2×2×2 k-mesh) on 16 vCPUs, summing to 53 min.", "Our DFT code, r²SCAN DFPT permittivity and Born charges with their ground state (32 atoms, 24 k-points, 144-point k-mesh for the field's response in a reduced basis): 10 min on 16 vCPUs (Intel Xeon).", "phono3py and FourPhonon, phonon Boltzmann transport with three-phonon scattering and randomly sampled four-phonon processes, after a fit of force constants to given forces (32 atoms, 245 three-phonon q-points): 7.8 min on 16 vCPUs (AMD EPYC).", "Together these used 19 vCPU-hours."]}}